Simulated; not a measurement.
{"material": "NiAl(110) on MgF₂(101) (rutile structure)", "family": "metal films on oxides and halides", "design": {"metal": "NiAl(110)", "substrate": "MgF2(101)"}, "interface": "NiAl(110) on MgF₂(101) (rutile structure)", "metal_structure": "caesium chloride", "model": "A clean film on a clean face, at 0 K. It is strained to a common cell with at least six of its atoms to a layer, and never to a smaller one or a multiple of that, even where the two lattices match, so it usually meets the face at many different sites. The work of adhesion is the work to part them, or twice the metal's surface energy if that is less. The contact angle follows from it by the Young–Dupré equation.", "method": "r²SCAN+rVV10 with PAW at 450 eV, in the DFT code. The learned potential PET-MAD searched for the face's reconstruction and the film's placing, and DFT relaxed the lowest that it found, with the ceramic's lower half held and the film's outer layers rigid. There is no dipole correction. Each material's crystal and surface energy, and an insulator's band edges, were calculated once beforehand, and aren't among this design's timed runs.", "check_against_measurements": {"summary": "The work of adhesion was compared with published wetting, mostly read at second hand (Harding 1970, Ogino 1973, Li 1992, Gladkikh 2015, and others). Nearly all is of liquid drops, whose works were divided by 0.78, the median ratio of the liquids' measured tensions to the calculated surface energies. On 46 pairs, changes were 0.73 J/m² off, against 0.84 for predicting none, but changes of substrate alone were no better than predicting none, and Fe, Co and Ni on silica came out about 1 J/m² too low. So the least change is supported only for a change of metal. A single contact angle, fitted to all pairs, does better, at 0.60. Pairs that reacted in the laboratory were left out, though some are allowed here, such as Ti on MgO. The angle was not scored, and the height and the barrier are unchecked. Three pairs that were found later, on Y₂O₃ and BaTiO₃, were missed by 0.4 to 0.6 J/m², and leave those figures nearly as they are. Only 16 of the listed crystals were compared, so the rest are unchecked, as are films of Sb, Bi and compounds.", "properties": {"work of adhesion": {"bar": "missed, with an error in a change of 0.73 J/m² where at most 0.45 was allowed, and 73% of signs right where 80% were needed", "least_change_taken_as_resolved": "0.8 J/m²"}}, "failed": {"a work of adhesion's change between two substrates": "an error in a change of 0.68 J/m², against a bar of 0.45 and 0.60 for predicting no change"}}, "warnings": ["The film is perfectly ordered, and none of its elements is let gather at a face. Its contact angle is only formal."], "work_of_adhesion_J_per_m2": 0.5, "work_to_part_J_per_m2": 0.5, "work_to_part_before_sides_relax_J_per_m2": 0.76, "work_to_part_by_PET_MAD_J_per_m2": 0.3, "given_back_as_sides_relax_J_per_m2": {"film": 0.08, "ceramic": 0.18}, "contact_angle_degrees": 139, "metal_surface_energy_J_per_m2": 2.0, "ceramic_surface_energy_mean_of_both_faces_J_per_m2": 1.01, "first_layer_above_highest_ceramic_atom_angstrom": 2.15, "first_layer_to_nearest_ceramic_atom": {"Al–F": {"least_angstrom": 1.93, "mean_angstrom": 2.6, "film_atoms": 9, "film_atoms_near_the_least": 4, "near_means_within_angstrom": 0.35}, "Al–Mg": {"least_angstrom": 3.1, "mean_angstrom": 3.27, "film_atoms": 9, "film_atoms_near_the_least": 8, "near_means_within_angstrom": 0.35}, "Ni–F": {"least_angstrom": 2.62, "mean_angstrom": 2.94, "film_atoms": 9, "film_atoms_near_the_least": 4, "near_means_within_angstrom": 0.35}, "Ni–Mg": {"least_angstrom": 3.08, "mean_angstrom": 3.41, "film_atoms": 9, "film_atoms_near_the_least": 5, "near_means_within_angstrom": 0.35}}, "in_the_top_angstrom_of_a_cell_of_the_bare_face": "2 F and 2 Mg", "area_angstrom2": 101.6, "film_principal_strains": [0.0149, -0.0366], "angle_as_laid_between_film_shortest_in_plane_bond_and_face_shortest_repeat_degrees": 30.9, "k_mesh": [3, 3, 1], "electron_barrier_with_HSE06_edges_eV": 3.02, "ceramic_HSE06_gap_on_its_mesh_eV": 9.54, "barrier_range_over_the_middle_atoms_eV": 0.31, "barrier_definition": "The bulk's HSE06 conduction edge, lined up on the electrostatic potential at the slab's middle atoms, less the slab's r²SCAN+rVV10 Fermi level. The range is the span of those atoms' line-ups. That span is between single sites of a thin, relaxed slab, and isn't the mean's error. In 173 test designs the innermost atoms alone moved the mean by at most about 0.25 eV.", "bulk_HSE06_and_r2SCAN_edges_seconds_on_16_CPUs": 7, "crystals": ["NiAl is indexed in Pm-3m, with a = 2.857 Å, as DFT relaxed it. It started from the Crystallography Open Database's entry 9008802, which PET-MAD relaxed first."], "structure_relaxed_by_PET_MAD": {"cell_angstrom": [[0.0, -9.209, 0.0], [11.033, -4.604, 0.0], [0.0, 0.0, 28.442]], "elements": ["F", "F", "F", "F", "F", "F", "F", "F", "Mg", "Mg", "Mg", "Mg", "Mg", "Mg", "Mg", "Mg", "F", "F", "F", "F", "F", "F", "F", "F", "F", "F", "F", "F", "F", "F", "F", "F", "Mg", "Mg", "Mg", "Mg", "Mg", "Mg", "Mg", "Mg", "F", "F", "F", "F", "F", "F", "F", "F", "F", "F", "F", "F", "F", "F", "F", "F", "Mg", "Mg", "Mg", "Mg", "Mg", "Mg", "Mg", "Mg", "F", "F", "F", "F", "F", "F", "F", "F", "F", "F", "F", "F", "F", "F", "F", "F", "Mg", "Mg", "Mg", "Mg", "Mg", "Mg", "Mg", "Mg", "F", "F", "F", "F", "F", "F", "F", "F", "Al", "Al", "Al", "Al", "Al", "Al", "Al", "Al", "Al", "Ni", "Ni", "Ni", "Ni", "Ni", "Ni", "Ni", "Ni", "Ni", "Al", "Al", "Al", "Al", "Al", "Al", "Al", "Al", "Al", "Ni", "Ni", "Ni", "Ni", "Ni", "Ni", "Ni", "Ni", "Ni", "Al", "Al", "Al", "Al", "Al", "Al", "Al", "Al", "Al", "Ni", "Ni", "Ni", "Ni", "Ni", "Ni", "Ni", "Ni", "Ni", "Al", "Al", "Al", "Al", "Al", "Al", "Al", "Al", "Al", "Ni", "Ni", "Ni", "Ni", "Ni", "Ni", "Ni", "Ni", "Ni"], "positions_angstrom": [[0.998, -5.987, 5.502], [0.998, -1.383, 5.502], [6.514, -5.987, 5.502], [6.514, -10.591, 5.502], [3.756, -5.523, 5.5], [3.756, -10.127, 5.5], [9.273, -5.523, 5.5], [9.273, -10.127, 5.5], [4.978, -6.774, 6.284], [4.978, -2.17, 6.284], [10.494, -6.774, 6.284], [10.494, -11.379, 6.284], [2.221, -9.343, 6.286], [2.221, -4.739, 6.286], [7.737, -9.343, 6.286], [7.737, -4.739, 6.286], [3.339, -7.807, 6.948], [3.339, -3.202, 6.948], [8.855, -7.807, 6.948], [8.855, -12.411, 6.948], [0.58, -8.308, 6.948], [0.58, -3.704, 6.948], [6.096, -8.308, 6.948], [6.096, -3.704, 6.948], [4.85, -6.0, 8.078], [4.85, -10.604, 8.078], [10.366, -6.0, 8.078], [10.366, -10.604, 8.078], [2.093, -5.511, 8.079], [2.093, -0.907, 8.079], [7.61, -5.511, 8.079], [7.61, -10.116, 8.079], [3.251, -6.935, 8.786], [3.251, -2.331, 8.786], [8.767, -6.935, 8.786], [8.767, -11.539, 8.786], [0.492, -9.181, 8.784], [0.492, -4.577, 8.784], [6.009, -9.181, 8.784], [6.009, -4.577, 8.784], [1.66, -7.815, 9.56], [1.66, -3.21, 9.56], [7.176, -7.815, 9.56], [7.176, -3.21, 9.56], [4.418, -8.3, 9.56], [4.418, -3.696, 9.56], [9.934, -8.3, 9.56], [9.934, -12.904, 9.56], [3.184, -6.03, 10.603], [3.213, -1.425, 10.581], [8.722, -6.024, 10.61], [8.72, -10.632, 10.59], [0.437, -5.503, 10.611], [0.452, -0.855, 10.591], [5.951, -5.502, 10.587], [5.966, -10.083, 10.588], [1.572, -6.931, 11.342], [1.586, -2.282, 11.302], [7.098, -6.921, 11.328], [7.103, -11.486, 11.322], [4.354, -9.221, 11.322], [4.336, -4.608, 11.303], [9.846, -9.228, 11.339], [9.871, -4.587, 11.319], [5.49, -7.811, 12.115], [5.504, -3.196, 12.059], [10.986, -7.771, 12.004], [11.008, -12.402, 12.185], [2.724, -8.376, 12.061], [2.736, -3.69, 12.078], [8.225, -8.354, 12.104], [8.269, -3.682, 12.07], [1.556, -6.097, 13.213], [1.516, -1.43, 13.131], [7.035, -6.03, 13.14], [7.026, -10.593, 13.188], [4.248, -5.44, 13.13], [4.293, -10.19, 13.158], [9.817, -5.421, 13.168], [9.817, -10.08, 13.219], [5.334, -6.855, 13.858], [5.447, -2.403, 13.858], [10.875, -6.956, 13.768], [10.958, -11.511, 14.001], [2.713, -9.252, 13.839], [2.575, -4.561, 13.822], [8.155, -9.16, 13.948], [8.161, -4.575, 13.801], [3.817, -7.83, 14.474], [3.898, -3.37, 14.706], [9.301, -7.723, 14.52], [9.236, -12.302, 14.658], [1.124, -8.474, 14.684], [1.017, -3.696, 14.474], [6.574, -8.133, 14.714], [6.61, -3.758, 14.502], [11.38, -15.951, 16.919], [7.601, -14.51, 16.897], [3.968, -12.902, 16.639], [12.445, -13.413, 16.605], [8.946, -11.9, 16.563], [5.201, -10.356, 16.865], [10.066, -18.596, 16.828], [6.446, -17.05, 16.632], [13.794, -20.05, 16.832], [12.524, -18.053, 16.934], [8.93, -16.498, 16.93], [5.188, -15.004, 16.961], [13.786, -15.383, 16.969], [10.024, -14.018, 16.99], [6.457, -12.384, 16.938], [11.353, -11.328, 16.99], [7.665, -9.919, 16.957], [3.925, -8.338, 16.939], [13.17, -16.757, 18.873], [9.471, -15.246, 18.925], [5.812, -13.691, 18.881], [14.397, -14.189, 18.911], [10.704, -12.673, 18.87], [7.03, -11.142, 18.906], [11.956, -19.302, 18.921], [8.272, -17.787, 18.868], [4.57, -16.257, 18.887], [10.716, -17.284, 18.895], [7.014, -15.767, 18.924], [14.412, -18.792, 18.911], [11.947, -14.69, 18.946], [8.269, -13.164, 18.863], [4.566, -11.655, 18.888], [9.483, -10.64, 18.931], [5.832, -9.075, 18.88], [13.146, -12.163, 18.862], [11.328, -15.996, 20.921], [7.65, -14.461, 20.921], [3.972, -12.926, 20.921], [12.553, -13.438, 20.921], [8.876, -11.903, 20.921], [5.198, -10.368, 20.921], [10.102, -18.554, 20.921], [6.424, -17.019, 20.921], [13.779, -20.088, 20.921], [12.553, -18.042, 20.921], [8.876, -16.507, 20.921], [5.198, -14.972, 20.921], [13.779, -15.484, 20.921], [10.102, -13.949, 20.921], [6.424, -12.415, 20.921], [11.328, -11.391, 20.921], [7.65, -9.857, 20.921], [3.972, -8.322, 20.921], [13.166, -16.763, 22.942], [9.489, -15.228, 22.942], [5.811, -13.694, 22.942], [14.392, -14.205, 22.942], [10.715, -12.67, 22.942], [7.037, -11.136, 22.942], [11.94, -19.321, 22.942], [8.263, -17.786, 22.942], [4.585, -16.252, 22.942], [10.715, -17.275, 22.942], [7.037, -15.74, 22.942], [14.392, -18.809, 22.942], [11.94, -14.717, 22.942], [8.263, -13.182, 22.942], [4.585, -11.647, 22.942], [9.489, -10.624, 22.942], [5.811, -9.089, 22.942], [13.166, -12.159, 22.942]]}, "structure_relaxed_by_DFT": {"cell_angstrom": [[0.0, -9.209, 0.0], [11.033, -4.604, 0.0], [0.0, 0.0, 28.442]], "elements": ["F", "F", "F", "F", "F", "F", "F", "F", "Mg", "Mg", "Mg", "Mg", "Mg", "Mg", "Mg", "Mg", "F", "F", "F", "F", "F", "F", "F", "F", "F", "F", "F", "F", "F", "F", "F", "F", "Mg", "Mg", "Mg", "Mg", "Mg", "Mg", "Mg", "Mg", "F", "F", "F", "F", "F", "F", "F", "F", "F", "F", "F", "F", "F", "F", "F", "F", "Mg", "Mg", "Mg", "Mg", "Mg", "Mg", "Mg", "Mg", "F", "F", "F", "F", "F", "F", "F", "F", "F", "F", "F", "F", "F", "F", "F", "F", "Mg", "Mg", "Mg", "Mg", "Mg", "Mg", "Mg", "Mg", "F", "F", "F", "F", "F", "F", "F", "F", "Al", "Al", "Al", "Al", "Al", "Al", "Al", "Al", "Al", "Ni", "Ni", "Ni", "Ni", "Ni", "Ni", "Ni", "Ni", "Ni", "Al", "Al", "Al", "Al", "Al", "Al", "Al", "Al", "Al", "Ni", "Ni", "Ni", "Ni", "Ni", "Ni", "Ni", "Ni", "Ni", "Al", "Al", "Al", "Al", "Al", "Al", "Al", "Al", "Al", "Ni", "Ni", "Ni", "Ni", "Ni", "Ni", "Ni", "Ni", "Ni", "Al", "Al", "Al", "Al", "Al", "Al", "Al", "Al", "Al", "Ni", "Ni", "Ni", "Ni", "Ni", "Ni", "Ni", "Ni", "Ni"], "positions_angstrom": [[0.998, -5.987, 5.502], [0.998, -1.383, 5.502], [6.514, -5.987, 5.502], [6.514, -10.591, 5.502], [3.756, -5.523, 5.5], [3.756, -10.127, 5.5], [9.273, -5.523, 5.5], [9.273, -10.127, 5.5], [4.978, -6.774, 6.284], [4.978, -2.17, 6.284], [10.494, -6.774, 6.284], [10.494, -11.379, 6.284], [2.221, -9.343, 6.286], [2.221, -4.739, 6.286], [7.737, -9.343, 6.286], [7.737, -4.739, 6.286], [3.339, -7.807, 6.948], [3.339, -3.202, 6.948], [8.855, -7.807, 6.948], [8.855, -12.411, 6.948], [0.58, -8.308, 6.948], [0.58, -3.704, 6.948], [6.096, -8.308, 6.948], [6.096, -3.704, 6.948], [4.85, -6.0, 8.078], [4.85, -10.604, 8.078], [10.366, -6.0, 8.078], [10.366, -10.604, 8.078], [2.093, -5.511, 8.079], [2.093, -0.907, 8.079], [7.61, -5.511, 8.079], [7.61, -10.116, 8.079], [3.251, -6.935, 8.786], [3.251, -2.331, 8.786], [8.767, -6.935, 8.786], [8.767, -11.539, 8.786], [0.492, -9.181, 8.784], [0.492, -4.577, 8.784], [6.009, -9.181, 8.784], [6.009, -4.577, 8.784], [1.66, -7.815, 9.56], [1.66, -3.21, 9.56], [7.176, -7.815, 9.56], [7.176, -3.21, 9.56], [4.418, -8.3, 9.56], [4.418, -3.696, 9.56], [9.934, -8.3, 9.56], [9.934, -12.904, 9.56], [3.184, -6.03, 10.588], [3.211, -1.426, 10.564], [8.719, -6.024, 10.594], [8.722, -10.635, 10.575], [0.438, -5.503, 10.596], [0.45, -0.855, 10.574], [5.949, -5.504, 10.573], [5.965, -10.085, 10.572], [1.577, -6.934, 11.344], [1.586, -2.279, 11.309], [7.1, -6.924, 11.329], [7.107, -11.483, 11.335], [4.356, -9.228, 11.33], [4.338, -4.604, 11.306], [9.849, -9.229, 11.349], [9.872, -4.588, 11.324], [5.487, -7.806, 12.1], [5.488, -3.177, 12.035], [10.971, -7.749, 11.978], [11.005, -12.397, 12.163], [2.711, -8.396, 12.033], [2.735, -3.694, 12.067], [8.203, -8.382, 12.067], [8.265, -3.692, 12.057], [1.553, -6.104, 13.182], [1.51, -1.418, 13.114], [7.042, -6.04, 13.116], [7.005, -10.58, 13.167], [4.25, -5.436, 13.107], [4.277, -10.206, 13.131], [9.828, -5.406, 13.151], [9.805, -10.097, 13.19], [5.34, -6.843, 13.846], [5.433, -2.405, 13.852], [10.877, -6.947, 13.764], [10.957, -11.523, 13.981], [2.708, -9.252, 13.829], [2.579, -4.58, 13.814], [8.139, -9.157, 13.925], [8.167, -4.588, 13.801], [3.806, -7.811, 14.389], [3.898, -3.393, 14.718], [9.278, -7.713, 14.413], [9.218, -12.28, 14.64], [1.123, -8.464, 14.679], [1.015, -3.71, 14.391], [6.565, -8.123, 14.721], [6.595, -3.774, 14.425], [11.383, -15.946, 16.91], [7.589, -14.504, 16.886], [3.965, -12.892, 16.642], [12.425, -13.402, 16.604], [8.95, -11.903, 16.547], [5.199, -10.352, 16.855], [10.057, -18.586, 16.824], [6.45, -17.05, 16.631], [13.793, -20.051, 16.828], [12.518, -18.056, 16.981], [8.928, -16.483, 16.979], [5.176, -15.004, 16.994], [13.788, -15.362, 16.996], [10.012, -14.025, 17.018], [6.469, -12.37, 16.968], [11.356, -11.309, 17.025], [7.66, -9.922, 16.999], [3.915, -8.337, 16.97], [13.17, -16.745, 18.876], [9.467, -15.235, 18.947], [5.811, -13.684, 18.884], [14.398, -14.185, 18.927], [10.698, -12.666, 18.864], [7.023, -11.136, 18.924], [11.954, -19.3, 18.942], [8.265, -17.784, 18.879], [4.564, -16.254, 18.898], [10.713, -17.277, 18.898], [7.011, -15.764, 18.931], [14.407, -18.784, 18.92], [11.94, -14.683, 18.955], [8.264, -13.154, 18.863], [4.563, -11.651, 18.895], [9.482, -10.632, 18.947], [5.83, -9.066, 18.885], [13.139, -12.163, 18.87], [11.324, -15.989, 20.927], [7.646, -14.454, 20.927], [3.968, -12.92, 20.927], [12.549, -13.431, 20.927], [8.872, -11.897, 20.927], [5.194, -10.362, 20.927], [10.098, -18.547, 20.927], [6.42, -17.012, 20.927], [13.775, -20.082, 20.927], [12.55, -18.036, 20.927], [8.872, -16.501, 20.927], [5.194, -14.966, 20.927], [13.775, -15.478, 20.927], [10.098, -13.943, 20.927], [6.42, -12.408, 20.927], [11.324, -11.385, 20.927], [7.646, -9.85, 20.927], [3.968, -8.316, 20.927], [13.162, -16.757, 22.948], [9.485, -15.222, 22.948], [5.807, -13.687, 22.948], [14.388, -14.199, 22.948], [10.711, -12.664, 22.948], [7.033, -11.129, 22.948], [11.936, -19.315, 22.948], [8.259, -17.78, 22.948], [4.581, -16.245, 22.948], [10.711, -17.268, 22.948], [7.033, -15.734, 22.948], [14.388, -18.803, 22.948], [11.936, -14.71, 22.948], [8.259, -13.176, 22.948], [4.581, -11.641, 22.948], [9.485, -10.618, 22.948], [5.807, -9.083, 22.948], [13.162, -12.152, 22.948]]}, "run_times": ["search of a film's placings with PET-MAD (168 atoms): 145 s on 16 vCPUs (AMD EPYC).", "r²SCAN+rVV10 relaxation of a slab, 5 runs (72 to 168 atoms): 43 to 480 s each on 16 vCPUs (AMD EPYC).", "r²SCAN+rVV10 levels of a slab (168 atoms): 125 s on 16 vCPUs (AMD EPYC)."]}